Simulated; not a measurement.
{"formula": "In2MoO6", "space_group": "P4_2/mnm", "property": "point defect", "of": {"defect": "interstitial H"}, "method": {"name": "DD-RSH-CAM supercell at one k-point, with the atoms held where r²SCAN left them after a search in PBEsol, and corrected for its size", "program": "VASP 6.6.1, with our DFT code for the band gap and the permittivities, and pydefect 0.10.1 for the correction"}, "notes": ["Charges from +1 to −1 were calculated, in a supercell of 72 atoms whose images lie 9.6 Å apart. There, at one mean-value k-point, away from Γ, VASP relaxed eleven defect structures with PBEsol, and then, with r²SCAN, the best at each charge that the defect held. A relaxation stops, often at its first step in the second functional, once it is predicted to gain under 4 meV more in the first or 8 meV in the second, and that gain is counted. One that runs out of steps may have up to 50 meV left. The size correction (after Kumagai and Oba) uses a static permittivity of 38 to 40 by axis.", "Only its likeliest places were calculated, so a lower one may have been missed. Only the nearest neighbours are listed, so longer bonds may be left out.", "The remaining notes are on the crystal's structure and ground state.", "The gap in r²SCAN is typically 20 to 30% too narrow, by our tests."], "caution": "Some of these results are doubtful; see the notes after them.", "structure": {"cell": {"a": 4.815, "c": 9.549}, "sites": [["In", "4e", 0, 0, 0.3354], ["Mo", "2a", 0, 0, 0], ["O", "4f", 0.2827, 0.2827, 0], ["O", "8j", 0.3118, 0.3118, 0.3505]], "relaxed_in": "r²SCAN", "starting_structure": "a calculated one from the Alexandria database"}, "values": {"host_band_gap_eV": 3.11, "stable_charges": [1, 0], "further_charges_may_be_stable": true, "transition_levels": [{"charges": "+1/0", "above_valence_band_eV": 2.56, "below_conduction_band_eV": 0.56}]}, "ground_state": {"method": "r²SCAN", "program": "our DFT code", "energy_above_hull_meV_per_atom": 79, "magnetic_order": "none"}, "notes_on_the_results": {"notes": ["VASP then ran DD-RSH-CAM on two of the defect's structures and on the perfect cell, with the atoms held. Those are the states that were stable in r²SCAN or might become so, and the hybrid hasn't tested any other charge. The valence-band top is the perfect cell's highest level, moved by r²SCAN's step from its k-point to the true top, and the gap of 3.1 eV is DD-RSH-CAM's by our DFT code. DD-RSH-CAM's share of exact exchange falls from 100% at short range to 17% at long range, which is the inverse of the crystal's electronic permittivity, and is half way between at 0.3 Å. Where a band edge is made of d levels whose shell isn't full, DD-RSH-CAM's gap can be far too wide: by 1 to 3 eV in the monoxides from MnO to NiO (Liu et al., 2020, J. Phys.: Condens. Matter 32, 015502). In our tests it is 0.7 eV too wide in TiO₂, whose shell is empty, and in LiCoO₂, whose cobalt has no moment, it is 6.5 eV where HSE06 gives 4.2.", "As the Fermi level rises through the gap, the defect's charge goes from +1 to 0. (+1/0) lies 2.56 eV above the valence-band top and 0.56 eV below the conduction-band bottom. No negative state was found to be stable in the gap (but no starting structure put a second electron into the first one's distortion).", "Counting from the valence-band top, the study from r²SCAN's energies, in HSE06's gap of 2.3 eV, has (+1/0) at 2.14 eV. That puts (+1/0) 0.18 eV below HSE06's conduction-band bottom. That study's energy at a charge of 0 isn't plain r²SCAN's, whose self-interaction tends to spread a carrier. The trapped electron's energy is taken from its orbital, as calculated in the same structure without that carrier.", "At a charge of +1, it has 1 O at 1.00 Å. At a charge of 0, with one unpaired electron and 83% of the atoms' spin on one Mo, it has 1 O at 0.98 Å.", "At a charge of 0, DD-RSH-CAM leaves a force of 0.8 eV/Å, net of any in the perfect cell, on an atom, so that state might gain up to some tenths of an eV by relaxing."], "on_the_method": {"known_error": "This sort of defect wasn't checked systematically, but donors' levels deeper than 0.1 eV were 0.4 eV from measured ones on average, and anion vacancies' 0.2 eV."}}, "run_times": {"this_property": ["Our DFT code, r²SCAN DFPT permittivity and Born charges with their ground state (18 atoms, 100 k-points, further k-points of its own for the field's response): 36 s on 16 vCPUs (AMD EPYC).", "Our DFT code, RPA@r²SCAN dielectric matrix at one q-point with its ground state (18 atoms, 4 k-points, 923 empty bands, 150 eV screening cutoff): 24 s on 16 vCPUs (AMD EPYC).", "Our DFT code, DD-RSH-CAM single point (18 atoms, 64 k-points): 58 s on 16 vCPUs (AMD EPYC).", "Our DFT code, r²SCAN single point (18 atoms, 75 k-points): 8 s on 4 vCPUs (Intel Xeon 6975P-C).", "Our DFT code, HSE06 single point (18 atoms, 64 k-points): 39 s on 16 vCPUs (AMD EPYC).", "Our DFT code, r²SCAN single point with band energies (18 atoms, 108 k-points, bands at 4 k-points): 12 s on 4 vCPUs (AMD EPYC).", "Our DFT code, r²SCAN DFPT Γ-point phonons, permittivity and Born charges with their ground state (18 atoms, 100 k-points, further k-points of its own for the field's response): 76 s on 16 vCPUs (AMD EPYC).", "pydefect, finite-size charge corrections, 19 runs: 2 to 4 s each on 4 vCPUs, summing to 46 s.", "Its runs, timed or not, include those on the perfect crystal, and the semilocal search for the defect's structures."]}}